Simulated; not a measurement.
{"what": "The passage of one Ni atom through graphene with a four-atom hole (one C and its three neighbours) whose 6 rim atoms each carry one H.", "series": ["Metals through graphene with a four-atom hole (one C and its three neighbours) whose 6 rim atoms each carry one H (the metal changes)", "Ni through openings in graphene (the opening changes)"], "method": "Plane-wave PAW DFT in our DFT code, with a smooth cutoff about 510 eV, Gaussian smearing of 0.05 eV, a dipole correction and a search for lower electronic states at each minimum and top. Structures, and every value that names no other method, are from r²SCAN+rVV10 on a shifted 2×2 k-mesh, at its own lattice constant. The values of HSE06+rVV10, rev-vdW-DF2, RPBE are single points at those structures, and not their own minima or saddles. HSE06's rVV10 has our DFT code's own fitted damping. RPBE has no dispersion. Each value under energies includes the change that r²SCAN+rVV10 gave on a shifted 4×4 k-mesh. The periodic cell is neutral, with one guest, and the sheet free-standing, with no substrate, metal film or field. Energies are static, with no zero-point or thermal terms, and with collinear spin and no spin–orbit coupling.", "search": "The learned potential PET-MAD-S 1.6 proposed the structures: it dropped the atom on up to ten spots of each face (or of one, where they're alike) and put it at 16 random places in the sheet, all within 3.0 Å of the defect's middle, and relaxed 5 ways through, of which 2 had their minima relaxed in DFT. The minima and tops given here were then relaxed in r²SCAN+rVV10, with every atom free and the cell fixed, the tops by a climbing elastic band. The atom was also dropped into the widest channel in r²SCAN+rVV10 itself. The path is the lowest over all those hops, which may be joined through copies by symmetry. Hops that looked far lower than the highest weren't climbed. No path was tried on which the atom stays behind in place of one of the sheet's, so a lower route may exist.", "lab_check": "The barriers are unchecked, as we found no measured one for a metal's passage through a known opening. Against related measurements, mostly on supported sheets or bulk crystals, r²SCAN+rVV10 missed two of our marks. Taking a top under the free atom's energy plus 0.3 eV as passable, it gave 4 of 5 reported outcomes (3 of them inferred with DFT's help), but not the only one that was blocked, Au at bilayer silica. For K on graphene it gave a binding 46% (0.46 eV) stronger, and a height just over 7% lower, than those on graphite, against marks of 25% and 7%. It met our marks on 6 bond lengths in graphene's holes (1.2% off on average; 4 are EXAFS fits of N-doped carbon powders) and on adatoms' sites and magnetism (5 of 6 right, but not Co's site).", "known_errors": "The search can miss a lower path or minimum. A second one, with other random starts and twice the effort, moved 5 of 58 random cases' barriers by over 0.1 eV: one down by 0.4 eV (53%), and four up by 8 to 14%. Another learned potential led DFT to a barrier over 0.1 eV lower in 2 of 27 (by 4 to 5%), and to such a deeper minimum in 1 of 28 (by 7% of its binding). Cells about twice as large moved 10 barriers by 0.05 eV on average (1.5% of their mean, but 45% of the smallest), and their binding energies by up to 7%, though the cases that depend most on the k-mesh weren't among them. In 4 cases VASP, on the same structures, differed by up to 0.02 eV in the barrier (at most 8%) and up to 0.13 eV in the binding energy (29% of that one).", "definitions": "A minimum counts if the guest has pulled none of the sheet's atoms from its place and lies within 3.8 Å of the defect's axis, or else only where no other was found. A landing is the lowest such one that an atom dropped from that side relaxed into, which can lie within the sheet, or at which the proposed paths stopped at over 0.5 Å from the middle on that side, if the way from there has the same top. A barrier is the path's top over that landing, so it leaves out the energy to get away again afterwards. The binding energy is the free atom's and the empty sheet's, less that of the deepest minimum that counts, which needn't lie on the path. A height is over the sheet's middle plane, as that lies about the atom. The solid metal is fcc Ni.", "empty_sheet": {"cell": "C68H6", "unstrained_lattice_constant_A": 2.455, "faces_are_alike": true, "widest_straight_channel_radius_to_the_nuclei_A": 1.66, "buckling_A": 1.85, "cell_moment_muB": {"r²SCAN+rVV10": 2.0, "HSE06+rVV10": 2.0, "rev-vdW-DF2": 2.0, "RPBE": 2.0}, "work_function_of_the_upper_face_eV": 4.23, "about": "This is the lowest form that was found from starts near the plain cut. One whose atoms have hopped to other sites could be lower.", "largest_move_as_the_opening_relaxed_A": 1.59}, "free_atom_moment_muB": {"r²SCAN+rVV10": 2.0, "HSE06+rVV10": 2.0, "rev-vdW-DF2": 2.0, "RPBE": 2.0}, "outcome": "In r²SCAN+rVV10 the opening holds the atom 1.1 eV more tightly than the perfect sheet does, so getting away costs more than passing.", "energies": {"barrier_from_above_eV": {"r²SCAN+rVV10": 0.57, "HSE06+rVV10": 0.6, "rev-vdW-DF2": 0.54, "RPBE": 0.57}, "binding_energy_eV": {"r²SCAN+rVV10": 2.29, "HSE06+rVV10": 1.73, "rev-vdW-DF2": 2.68, "RPBE": 1.93}, "top_over_the_free_atom_eV": {"r²SCAN+rVV10": -1.73, "HSE06+rVV10": -1.13, "rev-vdW-DF2": -2.14, "RPBE": -1.37}, "deepest_minimum_over_the_solid_metal_eV": {"r²SCAN+rVV10": 2.55}, "top_over_the_solid_metal_eV": {"r²SCAN+rVV10": 3.12}, "deepest_minimum_over_an_adatom_on_the_perfect_sheet_eV": {"r²SCAN+rVV10": -1.1, "HSE06+rVV10": -1.16, "rev-vdW-DF2": -1.17, "RPBE": -1.18}, "top_over_an_adatom_on_the_perfect_sheet_eV": {"r²SCAN+rVV10": -0.54, "HSE06+rVV10": -0.56, "rev-vdW-DF2": -0.63, "RPBE": -0.61}}, "agreement": {"barrier_from_above": "The 4 functionals span 0.06 eV (11% of r²SCAN+rVV10's value), and agree on the sign.", "binding_energy": "The 4 functionals span 0.95 eV (41% of r²SCAN+rVV10's value), and agree on the sign.", "top_over_the_free_atom": "The 4 functionals span 1.01 eV (58% of r²SCAN+rVV10's value), and agree on the sign."}, "rates": {"about": "log₁₀ of the passages a second of an atom at the upper landing, by Arrhenius's law with an assumed, and not calculated, attempt frequency of 10¹³ per second. It leaves out getting away on the far side, and the atom's leaving by easier ways.", "at_100_C": {"r²SCAN+rVV10": 5.3, "HSE06+rVV10": 4.9, "rev-vdW-DF2": 5.7, "RPBE": 5.3, "spread_in_decades": 0.8}, "at_400_C": {"r²SCAN+rVV10": 8.7, "HSE06+rVV10": 8.5, "rev-vdW-DF2": 9.0, "RPBE": 8.7, "spread_in_decades": 0.4}}, "landing_from_above": {"height_A": 0.44, "nearest_neighbours_A": {"C": [1.86, 1.86]}, "guest_hirshfeld_moment_muB": 0.0, "guest_bader_charge_e": 0.43, "largest_move_of_a_sheet_atom_A": 2.23, "cell_moment_muB": {"r²SCAN+rVV10": 0.0, "HSE06+rVV10": 0.0, "rev-vdW-DF2": 0.0, "RPBE": 0.0}, "work_function_of_the_upper_face_eV": 4.24}, "top_of_the_path": {"height_A": 0.53, "nearest_neighbours_A": {"H": [1.86], "C": [1.88, 2.07, 2.08]}, "guest_hirshfeld_moment_muB": 0.0, "guest_bader_charge_e": 0.51, "largest_move_of_a_sheet_atom_A": 0.78, "cell_moment_muB": {"r²SCAN+rVV10": 0.0, "HSE06+rVV10": 0.0, "rev-vdW-DF2": 0.0, "RPBE": 0.0}, "work_function_of_the_upper_face_eV": 4.15, "energy_of_bending_the_sheet_alone_eV": 0.87}, "path": {"about": "From above to below, in r²SCAN+rVV10, without the finer mesh. Energies count from the landing from above, and the images' include the smearing's entropy.", "steps": [{"minimum_eV": 0.0, "height_A": 0.44, "nearest_neighbours_A": {"C": [1.86, 1.86]}}, {"hop": "climbed", "top_eV": 0.62, "images_height_A": [0.44, 0.61, 0.67, 0.53, 0.18, -0.03], "images_eV": [0.0, 0.09, 0.56, 0.62, 0.36, 0.33], "images_cell_moment_muB": [0, 0, 0, 0, 0, 0]}, {"minimum_eV": 0.33, "height_A": -0.03, "nearest_neighbours_A": {"C": [1.87, 1.88]}}, {"hop": "a copy of another by symmetry", "top_eV": 0.62, "images_height_A": [0.03, -0.18, -0.53, -0.67, -0.61, -0.44], "images_eV": [0.33, 0.36, 0.62, 0.56, 0.09, 0.0], "images_cell_moment_muB": [0, 0, 0, 0, 0, 0]}, {"minimum_eV": 0.0, "height_A": -0.44, "nearest_neighbours_A": {"C": [1.86, 1.86]}}], "crosses_this_far_from_the_axis_A": 0.9, "higher_paths_tops_eV": [0.64, 0.64, 2.06]}, "structures": {"about": "Cartesian positions in Å, from r²SCAN+rVV10, of the guest and of 24 of the sheet's atoms about its way.", "cell": [[14.728, 0.0, 0.0], [-7.364, 12.755, 0.0], [0.0, 0.0, 14.0]], "empty": ["C -1.37 2.21 0.92", "C -1.26 3.55 0.54", "C 1.23 -2.29 -0.92", "C 2.45 -2.87 -0.54", "C 2.52 0.05 -0.02", "C 3.68 -0.70 -0.20", "C 1.30 2.16 0.02", "C 2.51 1.45 0.00", "C 1.24 3.54 0.20", "C 3.68 -2.13 -0.35", "C -3.67 -0.69 0.25", "C -3.65 -2.11 0.00", "C -2.43 -2.83 -0.25", "C -2.55 0.05 0.67", "C -2.54 1.46 0.68", "C 0.00 -4.30 -0.33", "C -1.23 -2.23 -0.67", "C -0.01 -2.93 -0.68", "H -1.23 -1.19 -0.97", "H -1.65 -0.47 0.97", "H -0.54 1.70 1.38", "H 0.41 1.59 -0.18", "H 1.58 -0.44 0.17", "H 1.20 -1.31 -1.38"], "landing_from_above": ["Ni 0.97 -0.56 -0.05", "C -1.34 2.19 0.81", "C -1.25 3.54 0.45", "C 1.20 -2.22 -0.88", "C 2.47 -2.87 -0.53", "C 2.52 0.08 -0.86", "C 3.72 -0.71 -0.52", "C 1.30 2.18 -0.38", "C 2.49 1.49 -0.44", "C 1.22 3.54 0.04", "C 3.70 -2.14 -0.47", "C -3.69 -0.68 0.42", "C -3.67 -2.11 0.22", "C -2.45 -2.83 -0.01", "C -2.56 0.06 0.78", "C -2.54 1.46 0.71", "C -0.01 -4.28 -0.15", "C -1.24 -2.22 -0.42", "C -0.04 -2.90 -0.48", "H -1.26 -1.19 -0.78", "H -1.66 -0.45 1.09", "H -0.45 1.66 1.12", "H 0.40 1.69 -0.74", "H 2.23 -0.03 -1.92", "H 1.16 -1.90 -1.93"], "top_of_the_path": ["Ni -0.17 -1.11 0.14", "C -1.31 2.19 0.78", "C -1.23 3.55 0.47", "C 1.17 -2.28 -0.93", "C 2.44 -2.85 -0.49", "C 2.53 0.13 -0.40", "C 3.67 -0.66 -0.32", "C 1.32 2.22 -0.26", "C 2.52 1.51 -0.23", "C 1.25 3.56 0.09", "C 3.66 -2.11 -0.37", "C -3.64 -0.70 0.20", "C -3.66 -2.13 -0.01", "C -2.48 -2.86 -0.26", "C -2.48 0.02 0.57", "C -2.47 1.44 0.58", "C -0.01 -4.31 -0.23", "C -1.29 -2.28 -0.84", "C -0.04 -2.99 -0.73", "H -1.44 -1.52 -1.62", "H -1.66 -0.52 1.10", "H -0.43 1.66 1.12", "H 0.44 1.68 -0.55", "H 1.55 -0.29 -0.59", "H 1.21 -1.57 -1.75"]}, "run_times": ["relaxation with r²SCAN+rVV10 in our DFT code (2 atoms): 4 s on 8 vCPUs (AMD EPYC).", "starting structures, relaxed by the learned potential PET-MAD-S 1.6 (74 atoms): 132 s on 4 vCPUs (AMD EPYC).", "r²SCAN+rVV10 relaxations in our DFT code, with searches for lower electronic states, 18 runs (74 to 75 atoms): 237 to 845 s each on 16 vCPUs (AMD EPYC).", "a search for resting places and paths, by the learned potential PET-MAD-S 1.6 (75 atoms): 745 s on 8 vCPUs (Intel Xeon).", "r²SCAN+rVV10 climbing elastic band in our DFT code, with a search for lower electronic states at its top, 4 runs (75 atoms): 605 to 3,006 s each on 16 vCPUs (AMD EPYC, Intel Xeon).", "single points in our DFT code, with searches for lower electronic states, by r²SCAN+rVV10, rev-vdW-DF2, RPBE, 4 runs (1 to 75 atoms): 134 to 887 s each on 16 vCPUs (AMD EPYC).", "HSE06+rVV10 single point in our DFT code, started from r²SCAN+rVV10's, with searches for lower electronic states, 4 runs (1 to 75 atoms): 33 to 58 s each on one H200.", "single points in our DFT code, with searches for lower electronic states, by r²SCAN+rVV10 (74 atoms): 183 s on 16 vCPUs (AMD EPYC).", "r²SCAN+rVV10 relaxation of the solid metal in our DFT code (1 atoms): 9 s on 8 vCPUs (AMD EPYC)."]}